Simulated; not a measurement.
{"formula": "ScZnAlGe2", "space_group": "P3m1", "property": "optical response and colour of a metal", "method": {"name": "r²SCAN", "program": "dft", "known_error": "In our tests on 21 metals, its reflectance near 633 nm missed the measured one by 4 percentage points in the median, but by 19 to 28 in copper, TiN and AuAl₂, and in an earlier test by 38 in VN."}, "notes": ["The spectrum is that of independent particles, without local fields or spin–orbit coupling. The free electrons' damping isn't calculated, but taken as 0.1 eV. The transitions between bands are smeared by 0.1 eV, and their lifetimes, which would smooth peaks and dips, are left out.", "A reflectance is a flat surface's at normal incidence, and the colour is that of its mirror reflection in daylight. They and ε are means over polarisations. The film is free-standing and has that mean ε, and the sunlight is AM1.5G. The sphere is far smaller than the wavelength, and a value for a range is a mean over photon energy. The dip is the lowest clear local minimum from 390 to 750 nm, and its place is only rough.", "The lowest plasmon is taken as the first energy at which ε₁ rises through zero with an ε₂ under 2, or under 5 if that zero is sharp. The strongest peak of energy loss can lie far higher. Over 8 eV ε₁ often grazes zero, so the plasmon can be many eV wide, and another zero could have counted. Its energy hasn't been tested against measurement."], "structure": {"cell": {"a": 4.075, "c": 6.568}, "sites": [["Sc", "1a", 0, 0, 0], ["Zn", "1b", "1/3", "2/3", 0.3484], ["Al", "1c", "2/3", "1/3", 0.618], ["Ge", "1b", "1/3", "2/3", 0.7539], ["Ge", "1c", "2/3", "1/3", 0.2292]], "relaxed_in": "r²SCAN", "starting_structure": "a guess, made by putting other elements into another crystal's structure, and relaxing or resizing it with learned potentials"}, "values": {"unscreened_plasma_energy_of_free_electrons_eV": 2.73, "least_unscreened_plasma_energy_over_polarisations_eV": 2.3, "polarisation_of_plasmon_and_onset": "across c", "lowest_plasmon_eV": 15.64, "interband_onset_eV": null, "reflectance_percent": {"450 nm": 55, "550 nm": 45, "633 nm": 48, "650 nm": 49}, "permittivity_at_633_nm": {"ε1": 8.2, "ε2": 18}, "dip_in_reflectance": {"wavelength_nm": 570, "reflectance_percent": 45}, "interband_ε2": {"0.5 eV": 4.0, "0.75 eV": 8.3, "1 eV": 17, "1.25 eV": 23, "1.5 eV": 25, "2 eV": 18, "3 eV": 22, "5 eV": 11}, "colour_CIELAB": {"L*": 74, "a*": 4, "b*": -8, "C*": 8}, "sunlight_absorbed_by_an_opaque_piece_percent": 50, "daylight_through_a_10_nm_film_percent": 24, "width_of_hyperbolic_range_eV": 0.02, "absorption_of_a_small_sphere_in_water_um2_per_um3": {"400 to 700 nm": 9.3, "700 to 1350 nm": 3.4}, "mean_interband_ε2_from_800_to_2500_nm": 16}, "ground_state": {"method": "r²SCAN", "program": "dft", "energy_above_hull_meV_per_atom": 0, "magnetic_order": "none"}, "notes_on_the_results": {"notes": ["The free electrons' plasma energy is 2.73 eV (2.9 across c and 2.3 along c). The plasmon is given for light polarised across c, where the crystal conducts best. That polarisation's ε₁ first rises through zero at 0.58 eV, but with an ε₂ of 7.1 that is too damped to count as a plasmon. The lowest zero that is sharp, or has little loss, is the plasmon at 15.64 eV.", "Up to 8 eV, the mean ε₂ of the transitions between bands has local peaks of 25 at 1.5 eV and 26 at 2.8 eV. For light polarised across c, the ε₂ of the transitions between bands is already over 1 at 0.3 eV, the lowest energy that is looked at, so no onset is given. A clear window, in which it stays under 1 just above the plasmon, is looked for only where the plasmon lies under 5 eV.", "At 633 nm, depending on the polarisation, it reflects 46% across c and 51% along c, a contrast of 5 points.", "Between 0.5 and 5 eV, a small sphere of it in water absorbs with its most prominent peak at 0.57 eV, where its cross-section for each volume is 5.3 μm² per μm³ and ε is −1.7 + 7.5i for the polarisation that absorbs most. By 5 eV that cross-section has risen further, to 47. The sphere's plasmon needs ε₁ near −3.5 and a small ε₂.", "From 3.08 eV to 3.93 eV, ε₁ is negative for one polarisation and positive for another, and that is the widest of several such stretches. But to count as hyperbolic it has to be larger in size than ε₂ in both, and no such range is 0.05 eV wide. Within that stretch it comes nearest at 3.56 eV, where ε is 2.9 + 17i across c and −5.0 + 18i along c."]}, "run_times": {"this_property": ["r²SCAN single point with independent-particle optics (5 atoms, 756 k-points, 62 bands, k·p interpolation between the k-points): 39 s on 4 vCPUs (AMD EPYC)."]}}